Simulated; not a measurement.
{"formula": "Mn4GaGe3", "space_group": "R3", "property": "relaxed structure and formation energy", "method": {"name": "r²SCAN", "program": "dft", "known_error": "On magnetic metals in our tests, it missed measured formation enthalpies by 0.08 eV per atom and volumes by 2% on average. Its competing phases and elements may have used one too. Put on one zero, their energies agreed within 0.13 meV per atom in nine of ten, but about one magnetic run in fifty ended in another state."}, "notes": ["A learned potential took the relaxation's first steps, and DFT finished it. No distortion of lower symmetry was looked for, except any that an order of spins or orbitals brings, so the crystal may be unstable against one.", "The hull is built from a list of measured and predicted phases of these elements, in the same method. Most of those were relaxed by a learned potential and then loosely by DFT, which in a few left the potential's cell as it was.", "In our tests the cohesive energies of 22 transition metals missed by 0.4 eV per atom on average, and a compound carries its elements' errors in proportion.", "The states at the Fermi level are averaged over about 0.1 eV.", "A label such as Mn1 counts that element's sites, in the structure's order.", "Our list of phases has no other structure of this formula, so none was compared.", "r²SCAN can give a metal moments that are too large, or that the real one lacks, and can choose the wrong order.", "r²SCAN's large moments on Mn made several metals' volumes over 5% too large in our tests."], "caution": "Some of these results are doubtful; see the notes after them.", "structure": {"cell": {"a": 6.872, "c": 8.487}, "sites": [["Mn", "3a", 0, 0, 0], ["Mn", "9b", 0.0182, 0.2605, 0.4737], ["Ga", "3a", 0, 0, 0.6994], ["Ge", "9b", 0.0978, 0.7081, 0.9062]], "relaxed_in": "r²SCAN", "before_relaxation": {"source": "a guess, made by putting other elements into another crystal's structure, and relaxing or resizing it with learned potentials", "space_group": "R3", "cell": {"a": 6.731, "c": 8.371}, "sites": [["Mn", "3a", 0, 0, 0], ["Mn", "9b", 0.0179, 0.257, 0.4709], ["Ga", "3a", 0, 0, 0.6985], ["Ge", "9b", 0.1, 0.7107, 0.9044]]}}, "values": {"formation_energy_eV_per_atom": -0.084, "energy_above_hull_meV_per_atom": 90, "cohesive_energy_eV_per_atom": 3.51, "band_gap_eV": 0.0, "states_at_fermi_level_per_eV_per_atom": 0.56, "unenhanced_sommerfeld_coefficient_mJ_per_K2_per_mol_of_atoms": 1.32, "density_g_per_cm3": 7.28, "volume_Å3_per_atom": 14.46, "magnetic_order": "antiferromagnetic", "kind_of_order_is_decided_in_this_method": true, "net_moment_μB_per_formula_unit": 0.0, "dimensions_of_bonding": 3, "is_polar": true, "nearest_neighbours_Å": {"Mn–Ge": 2.49, "Mn–Ga": 2.55}, "neighbours": {"Mn1": "6 Ge (3 at 2.54 and 3 at 2.70 Å), 1 Ga at 2.55 Å and 6 Mn (3 at 2.95 and 3 at 3.02 Å)", "Mn2": "5 Ge at 2.49 to 2.73 Å, 2 Ga at 2.58 and 2.70 Å and 6 Mn (1 at 2.95, 4 at 3.00 and 1 at 3.02 Å)", "Ga": "7 Mn (1 at 2.55, 3 at 2.58 and 3 at 2.70 Å) and 6 Ge (3 at 2.98 and 3 at 2.99 Å)", "Ge": "7 Mn at 2.49 to 2.73 Å and 2 Ga at 2.98 and 2.99 Å"}, "shortest_distances_of_other_pairs_Å": {"Ge–Ge": 3.0}, "lowest_mixture_of_other_formulas": [{"formula": "Mn5Ge3", "space_group": "P6_3/mcm", "share_of_atoms": 0.6, "formation_energy_eV_per_atom": -0.193, "structure_is_from": "the Materials Project"}, {"formula": "MnGa", "space_group": "P4/mmm", "share_of_atoms": 0.25, "formation_energy_eV_per_atom": -0.236, "structure_is_from": "the Materials Project"}, {"formula": "Ge", "share_of_atoms": 0.15}], "energy_above_that_mixture_meV_per_atom": 90}, "notes_on_the_results": {"notes": ["The formation energy is relative to antiferromagnetic δ-Mn (lower in r²SCAN than its usual form), α-Ga and diamond Ge.", "The relaxed crystal is itself among the listed phases, one built by analogy with a form of Co₄GaGe₃.", "In its magnetic order, a distortion strains the crystal by up to 1.5% and shifts atoms by up to 0.05 Å, which is averaged out in the structure that is given."]}, "run_times": {"relaxation_and_ground_state": ["The learned potential PET-OMat, first guess at the structure, which DFT may not use (8 atoms): 12 s on 4 vCPUs (AMD EPYC).", "r²SCAN single point, 4 runs (8 atoms): from 12 s (108 k-points, spin-polarised) to 30 s (432 k-points, spin-polarised, light settings) on 4 vCPUs (AMD EPYC), summing to 75 s.", "r²SCAN single point, 15 runs (spin-polarised): from 12 s (16 atoms, 6×6×6 k-mesh, light settings) to 2.1 min (16 atoms, 432 k-points) on 16 vCPUs (AMD EPYC), summing to 9.5 min.", "r²SCAN relaxation, 6 runs (spin-polarised): from 23 s (8 atoms, 432 k-points, 5 steps) to 72 s (16 atoms, 160 k-points, 7 steps) on 16 vCPUs (AMD EPYC), summing to 4.9 min.", "r²SCAN single point with band energies (16 atoms, 432 k-points, bands at 490 k-points, spin-polarised): 3.6 min on 16 vCPUs (AMD EPYC).", "Together these used 4.9 vCPU-hours."]}}